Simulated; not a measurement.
{"formula": "Rh3IrZn", "space_group": "C2/m", "property": "electric field gradients and quadrupole couplings", "method": {"name": "r²SCAN", "program": "dft", "known_error": "These runs use the DFT code's usual PAW data, as the ground state did."}, "notes": ["The gradients are for atoms at rest. Vzz is the tensor's principal value of largest size. A coupling is the size of eQVzz/h, for the isotope's tabulated quadrupole moment Q (Stone, IAEA, INDC(NDS)-0833, 2021). A site's number counts its element's sites in the structure's order.", "Spin–orbit coupling is left out, which can move the gradients at and beside Ir. In our tests it moved some heavy elements' by next to nothing, and Bi's in Bi₂Se₃ by over half.", "The gradients are those of the magnetic state, whose order, uneven filling of the orbitals or slight distortion can give a site a gradient or an asymmetry that the structure's symmetry forbids. Where it makes a site's atoms differ, the largest is given. An NQR line leaves out the hyperfine field of that order, which would split it."], "caution": "Some of these results are doubtful; see the notes after them.", "structure": {"cell": {"a": 16.369, "b": 2.716, "c": 6.417, "beta": 104.74}, "sites": [["Rh", "4i", 0.0153, 0, 0.2162], ["Rh", "4i", 0.1837, 0, 0.3855], ["Rh", "4i", 0.2147, 0, 0.8182], ["Ir", "4i", 0.4164, 0, 0.4237], ["Zn", "4i", 0.3834, 0, 0.9789]], "relaxed_in": "r²SCAN", "starting_structure": "a calculated one from the Alexandria database"}, "values": {"sites": {"Rh1": {"Vzz_1e21_V_per_m2": 1.22, "asymmetry": 0.02}, "Rh2": {"Vzz_1e21_V_per_m2": -2.88, "asymmetry": 0.24}, "Rh3": {"Vzz_1e21_V_per_m2": -2.1, "asymmetry": 0.5}, "Ir": {"Vzz_1e21_V_per_m2": -5.84, "asymmetry": 0.54, "Vzz_axis": "towards a neighbouring Zn", "isotope": "191Ir", "quadrupole_coupling_size_MHz": 115, "highest_NQR_line_MHz": 60.4}, "Zn": {"Vzz_1e21_V_per_m2": 2.85, "asymmetry": 0.35, "isotope": "67Zn", "quadrupole_coupling_size_MHz": 8.41, "highest_NQR_line_MHz": 2.46}}}, "ground_state": {"method": "r²SCAN", "program": "dft", "energy_above_hull_meV_per_atom": 80, "magnetic_order": "ferromagnetic", "kind_of_order_is_decided_in_this_method": false}, "notes_on_the_results": {"notes": ["By Löwdin's projections in the DFT code, Ir's d orbitals hold 7.86 electrons, and dxy + dx²−y² − (dxz + dyz)/2 − dz² is −0.17, with z along the axis of Vzz. These counts move charge from anions to cations, so they compare only between sites with like neighbours, and to about 0.03 electron. A positive imbalance makes Vzz more positive, but uneven p orbitals, which aren't counted, often outweigh it.", "The gradient at Ir is less sure than the known error says.", "At Rh1, Rh2, Rh3 and Zn, a coarser mesh of k-points may change the gradient by up to a quarter, or by 0.04 × 10²¹ V/m² where it is small.", "The remaining notes are on the crystal's structure and ground state.", "The magnetic order is undecided, since the lowest states are too close to rank with confidence. DFT often gives a metal weak moments that the real one lacks, so this one's may not be real."]}, "run_times": {"this_property": ["r²SCAN single point with electric field gradients (10 atoms, 3,240 k-points, spin-polarised): 7.5 min on 16 vCPUs (Intel Xeon).", "r²SCAN single point with electric field gradients on a coarser k-mesh as a check (10 atoms, 1,620 k-points, spin-polarised): 2.2 min on 16 vCPUs (Intel Xeon).", "r²SCAN single point (10 atoms, 720 k-points, spin-polarised): 2.1 min on 16 vCPUs (Intel Xeon).", "Together these used 3.1 vCPU-hours."]}}